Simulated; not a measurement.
{"step": "POF3* → PF3* + O*", "covered_by": "PF3*, 3 in the cell, or 2.9 a nm²", "face": "Ir(111)", "about": "Part of a network of reactions for the thermal atomic layer deposition of Ir on itself. The slab was cut from the crystal at rev-vdW-DF2's lattice (a = 3.859 Å), and is 11.1 Å thick, with its lowest 67% of atoms held. In rev-vdW-DF2's tests of this slab with Cl, CO and an adatom, a finer k-mesh than the energies' moved an energy of adsorption by up to 0.02 eV (1.0%), a wider cell (where the site was the same) by 0.05 eV (2.3%), and more held layers by 0.06 eV (2.9%), where the percentages are of those energies' mean size.", "method": "Plane-wave PAW DFT in our DFT code. rev-vdW-DF2 made the structures and vibrations, from starts that learned potentials proposed, and r²SCAN+rVV10, optB88-vdW and RPBE are single points on those structures. optB88-vdW is close kin to rev-vdW-DF2, so their agreement shows little. RPBE has no dispersion, so it binds large fragments too weakly, to the slab and to each other. A star marks what is adsorbed. Energies are electronic, with no zero-point energy unless they say so. PET-MAD ran with D3 dispersion. The slab is Ir96, with its lowest 64 atoms held, in a cell of 1.03 nm² by 27.5 Å, with a dipole correction. Its k-mesh is 2×2 shifted for structures and 3×3 shifted for energies, which are extrapolated from a Gaussian smearing of 0.2 eV. Each energy had a search for lower electronic states. rev-vdW-DF2's also tested for a magnet, and the other methods have spin only where it found one. In a bond or a structure the slab's atoms are marked (s) and the layer's (l), and z is from the slab's highest atom under the layer alone. Atoms count as bonded within 1.22 times the sum of their covalent radii plus 0.1 Å, and hollows of different stacking aren't told apart. Wavenumbers are with the slab held still, so by the reduced mass the stretch of a bond to one of its atoms is too low, by up to about half where that atom is much the lighter. The layer is held still too, so the stretch of a heavy atom's bond to one of its light atoms can be several times too low. The layer's copies are spectators, and whatever the equation names is added to them. Every structure has that same count, which stay whole on the slab but are arranged anew, and its energy is taken against the layer alone, as its own search arranged it, which needn't be the lowest way. What is added can squeeze the spectators into the rest of a small cell, which can cost more than on a wide face at this coverage. Only a metal atom that is added, bare or in a complex, may bond to spectators, and not if one of its ligands is their like. Any other bond to one counts as another species, and so as another step. Whether such a layer would form, or last at a process's temperature, isn't tested here. Each reactant and product is at its lowest found, in a cell of its own with the whole layer.", "the_layer_alone_in_rev-vdW-DF2": {"copies_by_their_bonds": {"P to 1 Ir": 3}}, "search": "The learned potential PET-MAD began 18 scans and 40 guesses with the bonds half made, tried tops in 64 further arrangements of the spectators, and refined the lowest. DFT tried 3 of its lowest paths, and a lower one may exist. Moves between sites, of the spectators too, are taken to be faster than the step.", "known_errors": ["Against 15 barriers of small molecules on Ru, Rh, Ir and NiAl, derived from measurements (three are those of functionals that match molecular beams, one of them RPBE), the mean absolute error was 0.41 eV (46% of the mean size) in rev-vdW-DF2, 0.50 (55%) in r²SCAN+rVV10, 0.35 (39%) in optB88-vdW and 0.16 (18%) in RPBE. On average rev-vdW-DF2 put the 7 from the gas 0.56 eV (77%) too low, the 5 splittings on the surface 0.29 eV (31%) too low and the 3 recombinations 0.28 eV (22%) too high. In rev-vdW-DF2, 29 differences between them of over 0.2 eV (0.87 on average) were 58% off, and 86% had the right sign. So rev-vdW-DF2 missed our pass mark (0.2 eV and 25%, with differences under 50% off and 85% right in sign). RPBE met it. Trends between faces are barely tested. No measured case had a halogen, a precursor or a large ligand, or was on Mo or a silicide.", "That check is of clean faces. Among spectators only two values were checked, water's binding among O on Ru and CO's barrier to burning among O on Rh (with 0.44 of a layer, against the measured 0.5), and the mean absolute error was 0.18 eV (20% of the mean size) in rev-vdW-DF2, 0.33 (37%) in r²SCAN+rVV10, 0.18 (21%) in optB88-vdW and 0.27 (30%) in RPBE. These are too few for a pass.", "A lower arrangement may exist. A fragment that is no step's reactant has seldom had such a start.", "Of 161 random states and tops on covered faces, a search twice as long from another seed found one lower by over 0.1 eV for 29 (18%), by 1.12 eV at most, and only a higher one for 25. It found one for 1 of the 2 that had none.", "In 14 random cases with no spin in the narrower cells, VASP's r²SCAN+rVV10 gave the saddles' heights over their two ends within 0.008 eV of this program's on average (1.0% of their mean size), and 0.04 eV at worst."], "outcome": "The top is a saddle that was converged on DFT's forces, with a negative curvature along its mode. DFT relaxations from its two sides gave the structures before and after it. Those could stop at 0.05 eV/Å, so either may be a shelf and no true minimum.", "top_above_the_reactants_eV": {"covered": {"rev-vdW-DF2": 0.05, "r²SCAN+rVV10": 0.1, "optB88-vdW": 0.04, "RPBE": 0.03, "range": "0.07 eV, of values near zero (0.06 eV without RPBE)"}, "clean": {"rev-vdW-DF2": 0.02, "r²SCAN+rVV10": 0.05, "optB88-vdW": 0.02, "RPBE": 0.01}}, "top_above_the_free_molecule_eV": {"covered": {"rev-vdW-DF2": -0.47, "r²SCAN+rVV10": -0.65, "optB88-vdW": -0.54, "RPBE": 0.64, "range": "1.29 eV, 224% of their mean size (0.18 eV without RPBE)", "signs": "differ, but only by RPBE's"}, "clean": {"rev-vdW-DF2": -0.4, "r²SCAN+rVV10": -0.59, "optB88-vdW": -0.41, "RPBE": 0.59}}, "top_above_the_products_eV": {"covered": {"rev-vdW-DF2": 0.73, "r²SCAN+rVV10": 0.77, "optB88-vdW": 0.74, "RPBE": 0.84, "range": "0.11 eV, 14% of their mean size (0.04 eV without RPBE)"}, "clean": {"rev-vdW-DF2": 0.77, "r²SCAN+rVV10": 0.84, "optB88-vdW": 0.77, "RPBE": 0.86}}, "reaction_energy_eV": {"covered": {"rev-vdW-DF2": -0.68, "r²SCAN+rVV10": -0.67, "optB88-vdW": -0.7, "RPBE": -0.81, "range": "0.14 eV, 20% of their mean size (0.03 eV without RPBE)", "signs": "agree"}, "clean": {"rev-vdW-DF2": -0.75, "r²SCAN+rVV10": -0.79, "optB88-vdW": -0.75, "RPBE": -0.85}}, "rise_of_the_top_from_the_clean_face_eV": {"rev-vdW-DF2": -0.07, "r²SCAN+rVV10": -0.06, "optB88-vdW": -0.14, "RPBE": 0.06, "range": "0.20 eV, of values near zero (0.08 eV without RPBE)", "signs": "differ, but only by RPBE's"}, "rates": {"about": "By transition-state theory, at kT/h over the highest in free energy of the top and the two sides, with no tunnelling, diffusion or count of equivalent paths. Where two fragments meet, a constant is per site, and is to be multiplied by both coverages. The adsorbate's atoms vibrate harmonically on a rigid slab, with imaginary modes and those under 50 cm⁻¹ raised to that, which understates the entropy of what is loosely bound. They leave out the layer's own vibrations and the entropy of its arrangements.", "°C": [200, 300, 400], "forward": {"rev-vdW-DF2_zero_point_change_to_the_top_eV": -0.02, "rev-vdW-DF2_prefactor_over_the_top_at_300_°C_per_s": "6.4e+12", "log10_rate_constant_per_s": {"rev-vdW-DF2": [12.4, 12.5, 12.6], "r²SCAN+rVV10": [11.9, 12.1, 12.2], "optB88-vdW": [12.6, 12.6, 12.7], "RPBE": [12.7, 12.7, 12.8], "range": [0.8, 0.6, 0.6], "range_without_RPBE": [0.7, 0.5, 0.5]}}, "backward": {"rev-vdW-DF2_zero_point_change_to_the_top_eV": -0.02, "rev-vdW-DF2_prefactor_over_the_top_at_300_°C_per_s": "1.9e+12", "log10_rate_constant_per_s": {"rev-vdW-DF2": [4.7, 6.0, 7.0], "r²SCAN+rVV10": [4.3, 5.7, 6.7], "optB88-vdW": [4.6, 6.0, 6.9], "RPBE": [3.5, 5.1, 6.2], "range": [1.2, 0.9, 0.8], "range_without_RPBE": [0.4, 0.3, 0.3]}}, "from_the_gas": {"about": "Of an ideal gas that is trapped at every collision, and then either leaves or takes this step, on 15 sites a nm². It assumes a free way to where the path begins, which may be a ready hole in the layer, so the real chance may be orders of magnitude lower.", "collisions_per_site_and_s_at_10_Pa": [7900.0, 7200.0, 6600.0], "log10_chance_per_collision_if_the_way_in_is_free": {"rev-vdW-DF2": [-0.1, -0.5, -0.8], "r²SCAN+rVV10": [0.0, 0.0, -0.1], "optB88-vdW": [0.0, -0.1, -0.4], "RPBE": [-11.4, -10.0, -9.1], "range": [11.4, 10.0, 9.0], "range_without_RPBE": [0.1, 0.5, 0.7]}}}, "in_rev-vdW-DF2": {"apart": {"POF3*": "O to 2 Ir; P to 1 Ir", "PF3*": "P to 1 Ir", "O*": "O to 3 Ir"}, "along_the_path": {"before": {"eV_against_the_top_on_the_structures_mesh": -0.07, "parting_O1–P2_Å": 1.83, "bonded": "O to 2 Ir; P to 1 Ir"}, "top": {"eV_against_the_top_on_the_structures_mesh": 0.0, "parting_O1–P2_Å": 2.16, "bonded": "O to 2 Ir; P to 1 Ir"}, "after": {"eV_against_the_top_on_the_structures_mesh": -0.73, "parting_O1–P2_Å": 3.34, "bonded": "O to 3 Ir; P to 1 Ir"}}, "at_the_top": {"bonds_to_the_slab_Å": {"O1–Ir(s)": [2.06, 2.06], "P2–Ir(s)": [2.25]}, "own_bonds_Å": {"O1–P2": 2.16, "P2–F3": 1.6, "P2–F4": 1.57, "P2–F5": 1.57}, "bader_charge_e": -0.62, "bader_charges_e": {"O1": -0.83, "P2": 2.59, "F3": -0.8, "F4": -0.79, "F5": -0.79}, "work_function_eV": {"the_layer_alone": 5.55, "with_it": 5.7}, "wavenumbers_cm-1": "195i 54 95 101 198 213 214 342 366 396 497 524 748 818 856", "to_the_nearest_spectators_Å": ["F4–F(l) 3.02", "F5–F(l) 3.03", "F5–F(l) 3.44"], "structure_Å": "O1 0.00 0.00 1.37; P2 0.00 2.04 2.10; F3 0.00 3.47 2.81; F4 -1.24 1.51 2.92; F5 1.23 1.51 2.92; Ir(s) -1.35 0.07 -0.18; Ir(s) 1.35 0.07 -0.18; Ir(s) 0.00 2.47 -0.11; F(l) -2.92 -0.99 2.94; F(l) 2.95 -0.99 2.93; F(l) 4.27 3.14 2.90"}}, "notes": ["In RPBE the reactant lies above the free molecule at this structure, so barriers and rates from that state mean little there."], "doubts": ["The barrier to getting through the layer from the gas has no estimate here, and may be what limits this step."], "run_times": ["a search for a fragment's layers with the learned potential PET-MAD (128 atoms): 2,328 s on 16 vCPUs (AMD EPYC).", "anneals by molecular dynamics, and relaxations with a learned potential, and not DFT (108 atoms): 124 s on one shared H100.", "relaxations with a learned potential, and not DFT (108 atoms): 2 s on one shared H100.", "rev-vdW-DF2 relaxation of a slab in our DFT code, 5 runs (108 atoms): 72 to 302 s each on 16 vCPUs (AMD EPYC).", "rev-vdW-DF2 single point on a slab in our DFT code, with a search for lower electronic states, 3 runs (108 to 113 atoms): 36 to 532 s each on 16 vCPUs (AMD EPYC).", "a search for a fragment's poses with the learned potential PET-MAD (101 atoms): 1,012 s on 16 vCPUs (AMD EPYC).", "a search for a step's saddles with the learned potential PET-MAD, 2 runs (101 to 113 atoms): 974 to 1,443 s each on 16 vCPUs (AMD EPYC).", "a search for a fragment's poses among spectators with the learned potential PET-MAD (113 atoms): 599 s on 16 vCPUs (AMD EPYC).", "rev-vdW-DF2 search for a saddle and its ends in our DFT code, with the learned potential PET-MAD choosing the steps (113 atoms): 3,639 s on 16 vCPUs (Intel Xeon).", "r²SCAN+rVV10 single point on a slab in our DFT code, with a search for lower electronic states, 2 runs (108 to 113 atoms): 253 to 552 s each on 16 vCPUs (AMD EPYC, Intel Xeon).", "optB88-vdW single point on a slab in our DFT code, with a search for lower electronic states, 2 runs (108 to 113 atoms): 64 to 124 s each on 16 vCPUs (AMD EPYC).", "RPBE single point on a slab in our DFT code, with a search for lower electronic states, 2 runs (108 to 113 atoms): 71 to 74 s each on 16 vCPUs (AMD EPYC, Intel Xeon).", "rev-vdW-DF2 force constants of an adsorbate by finite differences in our DFT code (113 atoms): 1,024 s on 16 vCPUs (AMD EPYC)."]}